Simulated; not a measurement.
{"formula": "Hf3TiN4", "space_group": "Pm-3m", "property": "optical response and colour of a metal", "method": {"name": "r²SCAN", "program": "dft", "known_error": "In our tests on 21 metals, its reflectance near 633 nm missed the measured one by 4 percentage points in the median, but by 19 to 28 in copper, TiN and AuAl₂, and in an earlier test by 38 in VN."}, "notes": ["The spectrum is that of independent particles, without local fields or spin–orbit coupling. The free electrons' damping isn't calculated, but taken as 0.1 eV. The transitions between bands are smeared by 0.1 eV, and their lifetimes, which would smooth peaks and dips, are left out.", "A reflectance is a flat surface's at normal incidence, and the colour is that of its mirror reflection in daylight. They and ε are means over polarisations. The film is free-standing and has that mean ε, and the sunlight is AM1.5G. The sphere is far smaller than the wavelength, and a value for a range is a mean over photon energy.", "These are the figures of the magnetic order that is given, and can change much with that order. The plasma energy and colour can be far off if the moments are false. Its magnetic order, with its orbitals, has less symmetry than the structure, and so adds to any difference between polarisations. Domains, or warmth, would average that part out.", "The lowest plasmon is taken as the first energy at which ε₁ rises through zero with an ε₂ under 2, or under 5 if that zero is sharp. The strongest peak of energy loss can lie far higher."], "caution": "The crystal's structure or ground state is in some doubt; see the notes after the results.", "structure": {"cell": {"a": 4.469}, "sites": [["Hf", "3c", 0, 0.5, 0.5], ["Ti", "1a", 0, 0, 0], ["N", "1b", 0.5, 0.5, 0.5], ["N", "3d", 0.5, 0, 0]], "relaxed_in": "r²SCAN", "starting_structure": "an ordered model of a disordered alloy, made by putting other elements into a structure from the Materials Project or the Crystallography Open Database and relaxing it with the learned potential PET-OMat"}, "values": {"unscreened_plasma_energy_of_free_electrons_eV": 7.48, "least_unscreened_plasma_energy_over_polarisations_eV": 7.14, "polarisation_of_plasmon_and_onset": "in the direction in which the crystal conducts best", "lowest_plasmon_eV": 3.14, "interband_onset_eV": null, "width_of_clear_window_above_plasmon_eV": 0.0, "reflectance_percent": {"450 nm": 75, "550 nm": 91, "633 nm": 91, "650 nm": 91}, "permittivity_at_633_nm": {"ε1": -15, "ε2": 3.0}, "interband_ε2": {"0.5 eV": 44, "0.75 eV": 15, "1 eV": 7.3, "1.25 eV": 5.3, "1.5 eV": 5.7, "2 eV": 2.0, "3 eV": 1.2, "5 eV": 3.7}, "plasmonic_quality_−ε1/ε2_at_633_nm": 5.0, "colour_CIELAB": {"L*": 96, "a*": -6, "b*": 13, "C*": 14}, "sunlight_absorbed_by_an_opaque_piece_percent": 14, "daylight_through_a_10_nm_film_percent": 63, "absorption_of_a_small_sphere_in_water_um2_per_um3": {"400 to 700 nm": 61, "700 to 1350 nm": 1.5}, "mean_interband_ε2_from_800_to_2500_nm": 12}, "ground_state": {"method": "r²SCAN", "program": "dft", "energy_above_hull_meV_per_atom": 42, "magnetic_order": "antiferromagnetic"}, "notes_on_the_results": {"notes": ["The free electrons' plasma energy is 7.48 eV (8.1 along a, 7.1 along c and 7.1 along b). The plasmon is given for light polarised in the direction in which the crystal conducts best. With the transitions between bands, the lowest plasmon lies at 3.14 eV, where that polarisation's ε₁ rises through zero and ε₂, with the free electrons' part, is 1.8.", "For light polarised in the direction in which the crystal conducts best, the ε₂ of the transitions between bands is already over 1 at 0.3 eV, the lowest energy that is looked at, so no onset is given. But it falls under 1 higher up. Counting only energies below 5 eV, it stays there longest from 2.26 eV, and that stretch ends at 2.93 eV. It is over 1 at the plasmon, so no clear window, in which it would stay under 1, opens there.", "Between 0.5 and 5 eV, a small sphere of it in water absorbs with its most prominent peak at 2.69 eV, where its cross-section for each volume is 309 μm² per μm³ and ε is −3.6 + 0.91i. The sphere's plasmon needs ε₁ near −3.5 and a small ε₂.", "The remaining notes are on the crystal's structure and ground state.", "Only some starts reach its moments, and DFT often gives such a metal moments that the real one lacks, so this one's may not be real.", "Relaxing the crystal in its magnetic order failed or led to another order, so its structure is not its own minimum."]}, "run_times": {"this_property": ["r²SCAN single point with independent-particle optics (16 atoms, 504 k-points, 99 empty bands, spin-polarised): 2.5 h on 16 vCPUs (AMD EPYC)."]}}